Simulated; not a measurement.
{"formula": "PdPt4Se8", "space_group": "R-3m", "property": "relaxed structure and formation energy", "method": {"name": "r²SCAN", "program": "dft", "known_error": "On compounds other than oxides and halides in our tests, it missed measured formation enthalpies by 0.06 eV per atom and volumes by 1.6% on average. Its competing phases and elements may have used any of our builds. Put on one zero, their energies agreed within 0.13 meV per atom in nine of ten, but about one magnetic run in fifty ended in another state."}, "notes": ["A learned potential took the relaxation's first steps, and DFT finished it. No distortion of lower symmetry was looked for, except any that an order of spins or orbitals brings, so the crystal may be unstable against one.", "The values with spin–orbit coupling rest on a further run, with no atom moved. All the others leave it out.", "The hull is built from a list of measured and predicted phases of these elements, in the same method. Most of those were relaxed by a learned potential and then loosely by DFT, which in a few left the potential's cell as it was.", "In our tests the cohesive energies of 22 transition metals missed by 0.4 eV per atom on average, and a compound carries its elements' errors in proportion.", "The states at the Fermi level are averaged over about 0.1 eV.", "A label such as Pt1 counts that element's sites, in the structure's order.", "The formation energy is relative to fcc Pd (ferromagnetic in r²SCAN, unlike the real metal; the moments lower that metal by about 10 meV per Pd atom), fcc Pt and trigonal Se.", "Our list of phases has no other structure of this formula, so none was compared."], "values": {"formation_energy_eV_per_atom": -0.381, "energy_above_hull_meV_per_atom": 57, "cohesive_energy_eV_per_atom": 4.0, "band_gap_eV": 0.0, "states_at_fermi_level_per_eV_per_atom": 0.16, "unenhanced_sommerfeld_coefficient_mJ_per_K2_per_mol_of_atoms": 0.38, "density_g_per_cm3": 8.62, "volume_Å3_per_atom": 22.5, "magnetic_order": "none", "formation_energy_with_spin_orbit_eV_per_atom": -0.372, "band_gap_with_spin_orbit_eV": 0.0, "states_at_fermi_level_with_spin_orbit_per_eV_per_atom": 0.16, "dimensions_of_bonding": 3, "is_polar": false, "nearest_neighbours_Å": {"Pt–Se": 2.5, "Pd–Se": 2.69}, "neighbours": {"Pd": "6 Se at 2.69 Å [PdSe₆ octahedron, angles 84 to 96°]", "Pt1": "6 Se at 2.59 Å [PtSe₆ octahedron, angles 85 to 95°]", "Pt2": "6 Se (4 at 2.50 and 2 at 2.52 Å) [PtSe₆ octahedron, angles 85 to 95°]", "Se1": "3 Pt at 2.52 Å", "Se2": "3 Pt (2 at 2.50 and 1 at 2.59 Å) and 1 Pd at 2.69 Å"}, "shortest_distances_of_other_pairs_Å": {"Pt–Pt": 3.71, "Pd–Pt": 3.74}, "lowest_mixture_of_other_formulas": [{"formula": "PtSe2", "space_group": "P-3m1", "share_of_atoms": 0.731, "formation_energy_eV_per_atom": -0.458, "structure_is_from": "the Materials Project"}, {"formula": "PdSe", "space_group": "P4_2/m", "share_of_atoms": 0.154, "formation_energy_eV_per_atom": -0.389, "structure_is_from": "the Materials Project"}, {"formula": "Pt5Se4", "space_group": "P2_1/c", "share_of_atoms": 0.115, "formation_energy_eV_per_atom": -0.375, "structure_is_from": "the Materials Project"}], "energy_above_that_mixture_meV_per_atom": 57}, "structure": {"cell": {"a": 7.424, "c": 18.385}, "sites": [["Pd", "3a", 0, 0, 0], ["Pt", "3b", 0, 0, 0.5], ["Pt", "9d", 0.5, 0, 0.5], ["Se", "6c", 0, 0, 0.2387], ["Se", "18h", 0.1611, 0.8389, 0.0933]], "relaxed_in": "r²SCAN", "before_relaxation": {"source": "a calculated one from the Alexandria database", "space_group": "R-3m", "cell": {"a": 7.508, "c": 18.506}, "sites": [["Pd", "3a", 0, 0, 0], ["Pt", "3b", 0, 0, 0.5], ["Pt", "9d", 0.5, 0, 0.5], ["Se", "6c", 0, 0, 0.2379], ["Se", "18h", 0.1606, 0.8394, 0.0939]]}}, "notes_on_the_results": {"notes": ["Through its 6 Se, Pd shares edges with 6 Pt, and corners with 6 Pt. Through its 6 Se, Pt1 shares edges with 6 Pt, and corners with 6 Pd. Through its 6 Se, Pt2 shares edges with 2 Pd and 6 Pt.", "No lower state came from starting with parallel or opposed spins."]}, "run_times": {"relaxation_and_ground_state": ["The learned potential PET-MAD, first guess at the structure, which DFT may not use (13 atoms): 12 s on 4 vCPUs (Intel Xeon).", "r²SCAN single point, 7 runs (13 atoms): from 12 s (128 k-points, light settings) to 44 s (5×5×5 k-mesh, spin-polarised, light settings) on 4 vCPUs, summing to 2.6 min.", "r²SCAN single point, 3 runs (26 atoms, 64 k-points, spin-polarised, light settings): 15 to 41 s each on 16 vCPUs, summing to 77 s.", "r²SCAN relaxation (13 atoms, 4×4×4 k-mesh, 6 steps): 38 s on 4 vCPUs (Intel Xeon).", "r²SCAN relaxation (13 atoms, 5×5×5 k-mesh, 3 steps): 8 s on 16 vCPUs (Intel Xeon).", "r²SCAN single point with band energies (13 atoms, 196 k-points, bands at 101 k-points): 12 s on 16 vCPUs (AMD EPYC).", "r²SCAN single point with density of states (13 atoms, 4×4×4 k-mesh, 8×8×8 k-mesh for the density of states): 10 s on 16 vCPUs (AMD EPYC).", "r²SCAN+SOC single point with density of states (13 atoms, 4×4×4 k-mesh, 8×8×8 k-mesh for the density of states): 20 s on 16 vCPUs (AMD EPYC).", "Together these used 48 vCPU-minutes."]}}